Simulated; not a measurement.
{"title": "Electromigration: the electrons' wind on Mo as it jumps into a vacancy of Mo5Si3", "method": "Plane-wave PAW DFT, at 570 eV with a Fermi–Dirac smearing of 0.1 eV and no spin–orbit coupling, in a cell of 128 sites at the cold lattice. r²SCAN relaxed this named jump's ends, from shaken starts, and its path, by a nudged elastic band of five images that also tried three routes to the side, and searched its start and top for lower electronic states. Other routes through the crystal weren't searched here. On a spline through that band, and with no further relaxation, 13 images gave self-consistent Hamiltonians on 4×4×4 k-points, which the program projected on s, p and d orbitals on 2×2×2. The highest energy is that of a parabola through the top three. The wind is from our own script, and not from that program. It sets each Hamiltonian into the infinite crystal, solves for the scattered waves at the Fermi level (broadened by 0.06 eV) to all orders, fills them as a current would with one relaxation time for all, and sums their work on the atom and its yielding neighbours. Between images it interpolates the Hamiltonians by a cubic, and takes more points of that wherever the force peaks. PBEsol, RPBE and LAK take the same path, scaled to each one's own volume of the crystal, and start from the same spin state. This is a jump in the bulk, whereas atoms in a thin line mostly move along its boundaries and faces. LAK's energies aren't given.", "our tests": "From cells of 64 sites to ones of 108 or 125, r²SCAN's K changed by 1 to 11% for the own atoms of Al, Cu and Mo, by 9 µΩ·cm (over half of a value near zero) for Rh's, and by 40% for Ni in NiAl. From about 100 sites to twice as many, it changed by 7% for that jump and by 4% for one of Al in CuAl2. Twice as many images changed it by 2% or less for Mn in Cu and Nb in Al3Nb, by 3 and 12 µΩ·cm (17% and nearly all, of values near zero) for Ir in IrAl and Rh in RhSi, and by 6 to 48% for Co in Cu, Rh, Ir, W and Co2Si, whose electronic state seems to switch on the way. A band of 11 images changed it by at most 5% in five crooked jumps, and twice the broadening raised Mo's by 11%. On unrelaxed jumps in PBEsol, a rough second route through the program's own linear response gave the force at the top within about 15% in Cu and Al and 35% in Mo. The single relaxation time is untested, and matters most where electrons and holes nearly cancel.", "lab check": "This method missed its lab check. Against 14 firmly measured effective charges times resistivities, nearly all in noble or simple metals, the main method had the wrong sign in 1 (sodium, whose cold cell distorted), and erred by a factor of 1.7 on average, with a wrong sign counted as tenfold. Against 14 less certain ones it had the wrong sign in 4, and the factor was 3.3. In transition metals its sign was wrong in 3 of 4. Most measurements include the direct force, and laboratories differ severalfold. We found none for Ru, Mo, Rh, Ir, W or a compound.", "host": {"formula": "Mo5Si3", "structure": "W5Si3 type", "space group": "I4/mcm (140)", "a, b and c in r²SCAN, Å": [9.641, 9.641, 4.896]}, "jump": {"sites": "from the Mo site 16k to the Mo site 4b", "length, Å": 3.02, "in units of a, b and c": [0.28, 0.08, 0.25], "its path, in r²SCAN": "With its copies this jump leads only along chains. By itself it then carries matter only that way, so K along the jump needn't be that of the drift."}, "result": {"about": "K is the current's work over the whole jump, divided by the jump's length, the charge e and the current density. It's negative where the atom is pushed along the electrons' flow, towards the anode, and K over the metal's resistivity is the wind's part of this jump's effective charge Z*. The field's direct force isn't in it. An element's measured Z* combines all the jumps that carry it through the crystal, and a solute's also has the flow of vacancies around it.", "the wind's coefficient K, in µΩ·cm, for a current along the jump": {"r²SCAN": 50, "PBEsol": 33, "RPBE": 45, "LAK": 80}, "K with the Fermi level 0.05 eV lower and higher, in r²SCAN": [125, -8], "direction": "The direction is uncertain, as a value lies within 20 µΩ·cm of zero or changes sign with the Fermi level. K's real sign may be the opposite, since this method often had the wrong sign against the few, uncertain measurements in transition metals.", "K for other currents, over the jump's length in their direction, in r²SCAN": {"along c": -10, "across c": 62}, "the size of its mean force at 10 MA/cm², in r²SCAN, eV/µm": 0.05, "the highest energy over the start, with no current, eV": {"r²SCAN": 3.8, "PBEsol": 3.75, "RPBE": 3.52}, "rates": {"about": "The common logarithm of (kT/h) exp(−E/kT), per second, for this jump once the vacancy is there, with the highest energy as E. The prefactor is assumed, so it may be a power of ten or two off. In our tests, larger cells changed such barriers by up to 7%, or by up to about 2.5 powers of ten at 105 °C.", "105 °C": {"r²SCAN": -37.7, "PBEsol": -37.1, "RPBE": -34.0}, "400 °C": {"r²SCAN": -15.3, "PBEsol": -14.9, "RPBE": -13.2}}, "the highest energy over the end, for the jump back, eV": {"r²SCAN": 3.07, "PBEsol": 3.02, "RPBE": 2.79}}, "along the path, in r²SCAN": {"the atom's progress along the jump at each image, Å": [-0.01, 0.16, 0.34, 0.58, 0.86, 1.17, 1.49, 1.81, 2.1, 2.39, 2.66, 2.86, 3.01], "energy at each image, eV": [0.0, 0.25, 0.9, 1.84, 2.75, 3.33, 3.68, 3.79, 3.5, 2.59, 1.58, 0.95, 0.73], "K in each stretch between images, µΩ·cm": [-23, -58, -100, -152, 74, 164, 40, 19, 107, 108, 167, 298], "its nearest atoms in r²SCAN, Å": {"at the start": ["2 Si at 2.54", "1 Si at 2.58", "1 Si at 2.60", "1 Si at 2.67", "1 Mo at 2.74", "1 Si at 2.76", "1 Mo at 2.84", "1 Mo at 2.87", "1 Mo at 2.96"], "at the top": ["1 Si at 2.38", "1 Mo at 2.44", "1 Mo at 2.46", "1 Si at 2.57", "1 Mo at 2.68"]}, "the whole defect's resistivity, µΩ·cm per at.%": {"by our script, with Ziman's formula, along the jump": {"at the start": 51.6, "at the middle image": 94.2}, "at the start, as a mean over directions": {"by that formula": 52.2, "by the program's own solver, in r²SCAN": 43.6}}}, "series": ["The electrons' wind on the host atoms in conductors for wiring"], "structures, in r²SCAN": {"crystal": {"primitive vectors, Å": [[0.0, 0.0, -4.8957], [4.8207, -4.8207, -2.4479], [-4.8207, -4.8207, 2.4479]], "atoms, Å": ["Si 1.6124 -6.4331 -4.8957", "Si -1.6124 -6.4331 -2.4479", "Si 1.6124 -3.2083 -2.4479", "Si -1.6124 -3.2083 0", "Si 0 0 -3.6718", "Si 0 0 -1.2239", "Mo -2.6623 -5.5612 0", "Mo 2.6623 -4.0802 -4.8957", "Mo 0.7405 -7.483 -2.4479", "Mo -0.7405 -2.1584 -2.4479", "Mo 0.7405 -2.1584 -4.8957", "Mo 2.6623 -5.5612 -2.4479", "Mo -2.6623 -4.0802 -2.4479", "Mo -0.7405 -7.483 0", "Mo 0 -4.8207 -3.6718", "Mo 0 -4.8207 -1.2239"], "supercell, in primitive vectors": [[-1, 0, -2], [-1, 2, 0], [1, 1, -1]]}, "the jump's two sites, Å": [[-2.6623, -5.5612, 0.0], [0.0, -4.8207, 1.2239]], "the atom and its nearest at the start, from its first site": ["Mo -0.005 0.014 -0.014", "Si 1.118 2.286 0.185", "Si -0.55 -2.47 0.009", "Si -2.166 0.747 -1.226", "Si -2.172 0.74 1.225", "Si 1.118 -0.805 2.264", "Mo 1.935 -1.927 -0.013", "Si 1.062 -0.861 -2.409", "Mo 0.002 1.501 -2.436", "Mo -0.004 1.467 2.463", "Mo 2.662 0.74 -1.069", "Mo -1.415 -1.416 -2.445", "Mo -1.39 -1.414 2.443", "Mo -1.389 2.895 0.006", "Mo -2.901 -1.414 0", "Mo 0.507 -3.312 2.444", "Mo 0.506 -3.338 -2.445", "Si 4.206 -0.804 0.185", "Si -2.159 0.744 -3.671", "Si -2.166 0.735 3.676"], "the atom and its nearest at the top, from its first site": ["Mo 1.575 0.03 0.942", "Si 0.928 -0.997 2.994", "Mo 1.972 -2.121 -0.135", "Mo 2.718 0.806 -1.099", "Si 1.016 2.361 0.011", "Mo -0.025 1.517 2.49", "Si 4.208 -0.786 0.174", "Mo 2.661 0.741 3.498", "Mo 3.331 -1.898 2.417", "Si -0.517 -2.345 0.025", "Si 1.071 -0.834 -2.377", "Mo -1.451 -1.394 2.454", "Mo 1.927 3.401 2.423", "Si 4.211 2.288 2.271", "Si -2.081 0.723 1.203", "Mo 0.512 -3.375 2.449", "Mo 3.414 3.434 -0.008", "Mo -0.006 1.489 -2.49", "Mo 5.347 0.029 2.45", "Mo 5.362 1.511 -0.005"]}, "run_times": ["r²SCAN relaxation of the perfect crystal (16 atoms): 90 s on 8 vCPUs (Intel Xeon).", "r²SCAN relaxations and nudged elastic band in the DFT code (127 atoms): 16,799 s on 16 vCPUs (Intel Xeon).", "r²SCAN single points along a jump, with their models in local orbitals, in the DFT code (127 atoms): 5,055 s on 32 vCPUs (AMD EPYC).", "PBEsol stresses of the perfect crystal, for its volume, in the DFT code (16 atoms): 232 s on 8 vCPUs (Intel Xeon).", "PBEsol single points along a jump, with their models in local orbitals, in the DFT code (127 atoms): 5,175 s on 32 vCPUs (Intel Xeon).", "RPBE stresses of the perfect crystal, for its volume, in the DFT code (16 atoms): 235 s on 8 vCPUs (Intel Xeon).", "RPBE single points along a jump, with their models in local orbitals, in the DFT code (127 atoms): 4,891 s on 32 vCPUs (Intel Xeon).", "LAK stresses of the perfect crystal, for its volume, in the DFT code (16 atoms): 221 s on 8 vCPUs (AMD EPYC).", "LAK single points along a jump, with their models in local orbitals, in the DFT code (127 atoms): 9,887 s on 32 vCPUs (AMD EPYC 9755).", "r²SCAN residual resistivity in the DFT code (127 atoms): 415 s on 16 vCPUs (AMD EPYC 9R45)."]}